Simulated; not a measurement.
{"formula": "Ta4C3N", "space_group": "Pm-3m", "property": "surface energy and work function", "of": {"face": "(1 0 0)", "terminations": ["Ta2C2, with Ta2CN at 2.22 Å beneath it as cut", "Ta2CN, with Ta2C2 at 2.22 Å beneath it as cut"]}, "method": {"name": "r²SCAN on a slab", "program": "dft", "known_error": "In our r²SCAN tests, work functions were 0.2 eV too low on average and up to 0.7 (37 faces of 16 crystals), and five elements' mean surface energies within 21% of measurement; compounds' are untested."}, "notes": ["The surface stress is rough: in our test on one face of a metal, it went from 0.8 to 1.9 N/m with the mesh and the thickness.", "The cut breaks 40.5 Ta–Ta (3.14 Å), 15.2 Ta–C (2.22 Å) and 5.1 Ta–N (2.22 Å) bonds per nm², for the two new faces together.", "The slab's two sides differ, so its energy and stress are their means, and any pair of numbers is in the order of the terminations.", "The slab is bare and stoichiometric. A learned potential (PET-OMat) chose its cut and starting positions, from which r²SCAN relaxed it, with its middle held. A reconstruction may have been missed, and no other thickness was tried.", "The values leave out spin–orbit coupling."], "caution": "Some of these results are doubtful; see the notes after them.", "values": {"mean_surface_energy_J_per_m2": 1.57, "work_function_eV": [3.63, 3.49], "mean_tensile_surface_stress_averaged_over_directions_N_per_m": 4.4, "outer_atoms_move_out_from_slab_middle_A": [{"Ta": -0.15, "C": 0.09}, {"Ta": -0.15, "C": 0.16, "N": -0.01}]}, "structure": {"cell": {"a": 4.445}, "sites": [["Ta", "1a", 0, 0, 0], ["Ta", "3c", 0, 0.5, 0.5], ["C", "3d", 0.5, 0, 0], ["N", "1b", 0.5, 0.5, 0.5]], "relaxed_in": "r²SCAN", "starting_structure": "an ordered model of a disordered alloy, made by putting other elements into a structure from the Materials Project or the Crystallography Open Database and relaxing it with the learned potential PET-OMat", "slab": {"atoms": 24, "thickness_A": 13.3, "surface_cell": {"a": 4.45, "b": 4.45, "gamma": 90.0}}}, "ground_state": {"method": "r²SCAN", "program": "dft", "energy_above_hull_meV_per_atom": 81, "magnetic_order": "none"}, "notes_on_the_results": {"notes": ["The final run, on a finer mesh than the relaxation's, leaves forces of up to 0.17 eV/Å, so the moves are rough."]}, "run_times": {"this_property": ["The learned potential PET-OMat, first guess at the structure, which DFT may not use (8 atoms): 7 s on 4 vCPUs (Intel Xeon).", "The learned potential PET-OMat, screening and relaxations of candidate slabs, 3 runs (at most 112 atoms): from 34 s to 46 s (both of those: 1 face) on 16 vCPUs, summing to 2.0 min.", "r²SCAN relaxation in a fixed cell, 4 runs (cell with vacuum): from 11 s (24 atoms, 81 k-points, 6 steps) to 4.2 min (32 atoms, 54 k-points, 7 steps) on 16 vCPUs, summing to 6.9 min.", "r²SCAN single point, 4 runs (cell with vacuum): from 16 s (24 atoms, 169 k-points) to 90 s (48 atoms, 78 k-points) on 16 vCPUs, summing to 4.0 min.", "r²SCAN single point, 3 runs (8 atoms): from 14 s (2,535 k-points) to 34 s (2,574 k-points) on 4 vCPUs (AMD EPYC), summing to 73 s.", "Together these used 3.5 vCPU-hours.", "These runs were for 4 cuts of its faces together."]}}